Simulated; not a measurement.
{"formula": "RbAg2VCl8", "space_group": "P-1", "property": "relaxed structure and formation energy", "method": {"name": "r²SCAN+rVV10", "program": "dft"}, "notes": ["The hull is built from a list of measured and predicted phases of these elements, in the same method. Most of those were relaxed by a learned potential and then loosely by DFT, which in a few left the potential's cell as it was.", "In our tests the cohesive energies of 22 transition metals missed by 0.4 eV per atom on average, and a compound carries its elements' errors in proportion.", "A label such as Cl1 counts that element's sites, in the structure's order.", "The formation energy is relative to bcc Rb, fcc Ag, bcc V and Cl₂ molecules.", "Our list of phases has no other structure of this formula, so none was compared.", "Its gap is called direct or indirect in the zone of the magnetic cell, which is twice as large as the crystal's primitive cell and folds its bands.", "Without a U, the gap in r²SCAN+rVV10 of a compound with moments on an open d shell can be several times too narrow.", "r²SCAN+rVV10 can choose the wrong magnetic order, or give one to a crystal that really has none."], "caution": "Some of these results are doubtful; see the notes after them.", "values": {"formation_energy_eV_per_atom": -1.251, "energy_above_hull_meV_per_atom": 50, "cohesive_energy_eV_per_atom": 3.13, "band_gap_eV": 0.23, "gap_is_direct": false, "least_direct_gap_eV": 0.26, "density_g_per_cm3": 3.61, "volume_Å3_per_atom": 24.39, "magnetic_order": "antiferromagnetic", "kind_of_order_is_decided_in_this_method": true, "net_moment_μB_per_formula_unit": 0.0, "dimensions_of_bonding": 3, "is_polar": false, "nearest_neighbours_Å": {"V–Cl": 2.24, "Ag–Cl": 2.48, "Rb–Cl": 3.25}, "neighbours": {"Rb": "12 Cl (10 at 3.25 to 3.53 and 2 at 4.07 Å)", "Ag": "6 Cl (5 at 2.48 to 2.87 and 1 at 3.32 Å) [1 more Cl at 3.52 Å]", "V": "6 Cl (2 at 2.24, 2 at 2.32 and 2 at 2.37 Å) [VCl₆ octahedron]", "Cl1": "1 V at 2.32 Å, 1 Ag at 2.87 Å (V–Cl–Ag 91°) and 2 Rb at 3.43 and 3.50 Å", "Cl2": "1 V at 2.24 Å, 1 Rb at 3.25 Å and 1 Ag at 3.32 Å", "Cl3": "1 V at 2.37 Å, 2 Ag at 2.66 and 2.67 Å and 1 Rb at 4.07 Å", "Cl4": "2 Ag at 2.48 and 2.56 Å (94° apart) and 2 Rb at 3.46 and 3.53 Å"}, "shortest_distances_of_other_pairs_Å": {"Ag–Ag": 3.68, "Ag–V": 3.73}, "lowest_mixture_of_other_formulas": [{"formula": "Rb2VCl6", "space_group": "Fm-3m", "share_of_atoms": 0.375, "formation_energy_eV_per_atom": -1.942, "structure_is_from": "the Materials Project"}, {"formula": "Ag3Cl4", "space_group": "P-1", "share_of_atoms": 0.34, "formation_energy_eV_per_atom": -0.66, "structure_is_by_analogy": true}, {"formula": "V2Cl9", "space_group": "P6_3/mcm", "share_of_atoms": 0.229, "formation_energy_eV_per_atom": -1.367, "structure_is_from": "our own calculations"}, {"formula": "Ag3Cl5", "space_group": "C2/m", "share_of_atoms": 0.056, "formation_energy_eV_per_atom": -0.621, "structure_is_by_analogy": true}], "energy_above_that_mixture_meV_per_atom": 50}, "structure": {"cell": {"a": 6.351, "b": 6.135, "c": 7.743, "alpha": 76.53, "beta": 86.04, "gamma": 87.57}, "sites": [["Rb", "1a", 0, 0, 0], ["Ag", "2i", 0.4672, 0.509, 0.7639], ["V", "1g", 0, 0.5, 0.5], ["Cl", "2i", 0.0147, 0.5558, 0.7857], ["Cl", "2i", 0.1746, 0.8178, 0.3934], ["Cl", "2i", 0.3229, 0.2905, 0.5372], ["Cl", "2i", 0.493, 0.2119, 0.0561]], "relaxed_in": "r²SCAN+rVV10", "before_relaxation": {"source": "a calculated one from the Alexandria database", "space_group": "P-1", "cell": {"a": 6.218, "b": 7.004, "c": 8.796, "alpha": 72.07, "beta": 83.02, "gamma": 85.8}, "sites": [["Rb", "1a", 0, 0, 0], ["Ag", "2i", 0.4946, 0.5219, 0.8038], ["V", "1g", 0, 0.5, 0.5], ["Cl", "2i", 0.0748, 0.5064, 0.7527], ["Cl", "2i", 0.1648, 0.7934, 0.3849], ["Cl", "2i", 0.3244, 0.3216, 0.4744], ["Cl", "2i", 0.4859, 0.2164, 0.046]]}}, "notes_on_the_results": {"notes": ["DFT reaches this structure both by itself and after a learned potential has taken the relaxation's first steps. No distortion of lower symmetry was looked for, except any that an order of spins or orbitals brings, so the crystal may be unstable against one.", "The crystal's relaxation moved far from the starting structure.", "Through its 6 Cl, Ag shares edges with 2 Ag and 2 V. Through its 6 Cl, V shares edges with 4 Ag. That count leaves out Rb."], "on_the_method": {"known_error": "On compounds with a large volume per atom in our tests, it missed measured formation enthalpies by 0.06 eV per atom and volumes by 1.7% on average. Its competing phases and elements may have used any of our builds. Put on one zero, their energies agreed within 0.13 meV per atom in nine of ten, but about one magnetic run in fifty ended in another state."}}, "run_times": {"relaxation_and_ground_state": ["The learned potential PET-OMat, first guess at the structure, which DFT may not use (12 atoms): 10 s on 4 vCPUs (AMD EPYC).", "r²SCAN+rVV10 single point, 34 runs: from 9 s (12 atoms, 32 k-points, spin-polarised) to 3.0 min (24 atoms, 192 k-points, spin-polarised) on 16 vCPUs, summing to 15 min.", "r²SCAN+rVV10 relaxation, 5 runs (spin-polarised): from 22 s (12 atoms, 60 k-points, 2 steps) to 5.8 min (24 atoms, 192 k-points, 8 steps) on 16 vCPUs (Intel Xeon), summing to 10 min.", "r²SCAN+rVV10 single point with band energies, 3 runs (24 atoms, 192 k-points, spin-polarised): from 95 s (bands at 83 k-points) to 4.0 min (bands at 154 k-points) on 16 vCPUs, summing to 8.8 min.", "Together these used 9.1 vCPU-hours."]}}